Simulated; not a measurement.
{"series": "Gases splitting across P=O in phosphosilicate glass with one P to eight Si", "what_changes": "the gas", "about": "These values are gathered from the members' own records, and the series may have further members that aren't given here. A pair of members is compared in the methods that have both. The methods disagree on it if two put it in opposite orders, each by more than any stated margin, and it's otherwise too close to tell if one is within that margin. Signs are counted likewise. A percentage is null where the mean size is within the margin. Agreement between methods doesn't show that they're right.", "quantities": [{"quantity": "the lowest top over the free gas, in eV", "methods_and_checks": ["Plane-wave PAW DFT in VASP 6.6.1, at Γ, in periodic amorphous cells with no surface, which a learned potential quenched or annealed and DFT relaxed. The learned potential PET-MAD searched the bonds, and r²SCAN+rVV10 repeated a few. The other methods are single points at its structures. A molecule H–Y splits across a bond M–X, to give M–Y and X–H. It reacts, with no second one to help it, and energies have no zero-point term. A top is a path's highest saddle, and its barrier counts from the lowest minimum found before it, inside the film. A lowest value is among the few bonds that DFT repeated, and a typical one is a mean over about three near the potential's median. Energies over the free gas include the strain of making room in a cell of fixed volume, which a surface would spare, and which can outweigh the bonds' own energies in a dense film or for a large molecule. At a metal, Y usually ends among several cations, of which M is only one and needn't be the nearest, so a film's different bonds can give much the same products. In a silicate X may have no second Si, so that the reaction there cuts no bridge between two Si. These reactions missed our thin check against measurements: the lowest energies of reaction were about 1.1 eV (530%) too low, the measured ones lay between our lowest and typical ones, and one of three orders was wrong. In small molecules all four functionals put such tops about 0.2 eV (15%) under CCSD(T)'s, so their agreement doesn't bound the error. A typical value is also unsure by about 0.2 eV (11 to 27%), from the choice of bonds. In films with a metal, a harder search moved values by up to 0.4 eV (about half their size), and a large molecule's typical ones by far more."], "members": [{"member": "H₂", "note": "M and X stay bonded. The path's stretches weren't all joined by saddles' own descents, so it may have a further hump.", "r²SCAN+rVV10": 1.53, "r²SCAN": 1.62, "rev-vdW-DF2": 1.54, "PBE0-D3(BJ)": 1.49}, {"member": "NH₃", "note": "M and X stay bonded.", "r²SCAN+rVV10": 0.88, "r²SCAN": 1.15, "rev-vdW-DF2": 0.82, "PBE0-D3(BJ)": 0.9}, {"member": "H₂O", "note": "M and X stay bonded. The path's own end is only 0.03 eV under its top, so the way on to the products' lowest form may pass higher.", "r²SCAN+rVV10": 0.25, "r²SCAN": 0.47, "rev-vdW-DF2": 0.23, "PBE0-D3(BJ)": 0.37}, {"member": "HF", "note": "Of the 7 bonds studied, the molecule splits at another bond first at 1. M and X stay bonded.", "r²SCAN+rVV10": -0.05, "r²SCAN": 0.12, "rev-vdW-DF2": 0.01, "PBE0-D3(BJ)": 0.17}, {"member": "HCl", "note": "M and X stay bonded.", "r²SCAN+rVV10": 0.71, "r²SCAN": 1.04, "rev-vdW-DF2": 0.69, "PBE0-D3(BJ)": 0.83}], "agreement": {"margin": 0.1, "all methods": {"on_each_member's_sign": {"agree": 4, "disagree": 0, "too_close_to_tell": 1}, "on_each_pair's_order": {"agree": 9, "disagree": 0, "too_close_to_tell": 1}}, "r²SCAN against r²SCAN+rVV10": {"on_each_member's_sign": {"agree": 4, "disagree": 0, "too_close_to_tell": 1}, "on_each_pair's_order": {"agree": 10, "disagree": 0}, "mean_difference": 0.216, "mean_absolute_difference_as_percent_of_the_mean_size": 31.6, "mean_absolute_difference_in_changes_between_members_as_percent_of_their_mean_size": 15.3}, "rev-vdW-DF2 against r²SCAN+rVV10": {"on_each_member's_sign": {"agree": 4, "disagree": 0, "too_close_to_tell": 1}, "on_each_pair's_order": {"agree": 10, "disagree": 0}, "mean_difference": -0.006, "mean_absolute_difference_as_percent_of_the_mean_size": 5.0, "mean_absolute_difference_in_changes_between_members_as_percent_of_their_mean_size": 7.1}, "PBE0-D3(BJ) against r²SCAN+rVV10": {"on_each_member's_sign": {"agree": 4, "disagree": 0, "too_close_to_tell": 1}, "on_each_pair's_order": {"agree": 9, "disagree": 0, "too_close_to_tell": 1}, "mean_difference": 0.088, "mean_absolute_difference_as_percent_of_the_mean_size": 15.2, "mean_absolute_difference_in_changes_between_members_as_percent_of_their_mean_size": 16.4}}}, {"quantity": "the barrier at the bond with the lowest top, in eV", "methods_and_checks": ["Plane-wave PAW DFT in VASP 6.6.1, at Γ, in periodic amorphous cells with no surface, which a learned potential quenched or annealed and DFT relaxed. The learned potential PET-MAD searched the bonds, and r²SCAN+rVV10 repeated a few. The other methods are single points at its structures. A molecule H–Y splits across a bond M–X, to give M–Y and X–H. It reacts, with no second one to help it, and energies have no zero-point term. A top is a path's highest saddle, and its barrier counts from the lowest minimum found before it, inside the film. A lowest value is among the few bonds that DFT repeated, and a typical one is a mean over about three near the potential's median. Energies over the free gas include the strain of making room in a cell of fixed volume, which a surface would spare, and which can outweigh the bonds' own energies in a dense film or for a large molecule. At a metal, Y usually ends among several cations, of which M is only one and needn't be the nearest, so a film's different bonds can give much the same products. In a silicate X may have no second Si, so that the reaction there cuts no bridge between two Si. These reactions missed our thin check against measurements: the lowest energies of reaction were about 1.1 eV (530%) too low, the measured ones lay between our lowest and typical ones, and one of three orders was wrong. In small molecules all four functionals put such tops about 0.2 eV (15%) under CCSD(T)'s, so their agreement doesn't bound the error. A typical value is also unsure by about 0.2 eV (11 to 27%), from the choice of bonds. In films with a metal, a harder search moved values by up to 0.4 eV (about half their size), and a large molecule's typical ones by far more."], "members": [{"member": "H₂", "note": "M and X stay bonded. The path's stretches weren't all joined by saddles' own descents, so it may have a further hump.", "r²SCAN+rVV10": 1.37, "r²SCAN": 1.37, "rev-vdW-DF2": 1.32, "PBE0-D3(BJ)": 1.35}, {"member": "NH₃", "note": "M and X stay bonded.", "r²SCAN+rVV10": 1.81, "r²SCAN": 1.83, "rev-vdW-DF2": 1.64, "PBE0-D3(BJ)": 1.82}, {"member": "H₂O", "note": "M and X stay bonded. The path's own end is only 0.03 eV under its top, so the way on to the products' lowest form may pass higher.", "r²SCAN+rVV10": 0.75, "r²SCAN": 0.75, "rev-vdW-DF2": 0.61, "PBE0-D3(BJ)": 0.73}, {"member": "HF", "note": "Of the 7 bonds studied, the molecule splits at another bond first at 1. M and X stay bonded.", "r²SCAN+rVV10": 0.63, "r²SCAN": 0.63, "rev-vdW-DF2": 0.5, "PBE0-D3(BJ)": 0.64}, {"member": "HCl", "note": "M and X stay bonded.", "r²SCAN+rVV10": 1.1, "r²SCAN": 1.13, "rev-vdW-DF2": 0.94, "PBE0-D3(BJ)": 1.15}], "agreement": {"margin": 0.1, "all methods": {"on_each_member's_sign": {"agree": 5, "disagree": 0}, "on_each_pair's_order": {"agree": 9, "disagree": 0, "too_close_to_tell": 1}}, "r²SCAN against r²SCAN+rVV10": {"on_each_member's_sign": {"agree": 5, "disagree": 0}, "on_each_pair's_order": {"agree": 10, "disagree": 0}, "mean_difference": 0.01, "mean_absolute_difference_as_percent_of_the_mean_size": 0.9, "mean_absolute_difference_in_changes_between_members_as_percent_of_their_mean_size": 2.7}, "rev-vdW-DF2 against r²SCAN+rVV10": {"on_each_member's_sign": {"agree": 5, "disagree": 0}, "on_each_pair's_order": {"agree": 10, "disagree": 0}, "mean_difference": -0.13, "mean_absolute_difference_as_percent_of_the_mean_size": 11.5, "mean_absolute_difference_in_changes_between_members_as_percent_of_their_mean_size": 9.1}, "PBE0-D3(BJ) against r²SCAN+rVV10": {"on_each_member's_sign": {"agree": 5, "disagree": 0}, "on_each_pair's_order": {"agree": 9, "disagree": 0, "too_close_to_tell": 1}, "mean_difference": 0.006, "mean_absolute_difference_as_percent_of_the_mean_size": 1.9, "mean_absolute_difference_in_changes_between_members_as_percent_of_their_mean_size": 5.7}}}, {"quantity": "the lowest energy of reaction, in eV", "methods_and_checks": ["Plane-wave PAW DFT in VASP 6.6.1, at Γ, in periodic amorphous cells with no surface, which a learned potential quenched or annealed and DFT relaxed. The learned potential PET-MAD searched the bonds, and r²SCAN+rVV10 repeated a few. The other methods are single points at its structures. A molecule H–Y splits across a bond M–X, to give M–Y and X–H. It reacts, with no second one to help it, and energies have no zero-point term. A top is a path's highest saddle, and its barrier counts from the lowest minimum found before it, inside the film. A lowest value is among the few bonds that DFT repeated, and a typical one is a mean over about three near the potential's median. Energies over the free gas include the strain of making room in a cell of fixed volume, which a surface would spare, and which can outweigh the bonds' own energies in a dense film or for a large molecule. At a metal, Y usually ends among several cations, of which M is only one and needn't be the nearest, so a film's different bonds can give much the same products. In a silicate X may have no second Si, so that the reaction there cuts no bridge between two Si. These reactions missed our thin check against measurements: the lowest energies of reaction were about 1.1 eV (530%) too low, the measured ones lay between our lowest and typical ones, and one of three orders was wrong. In small molecules all four functionals put such tops about 0.2 eV (15%) under CCSD(T)'s, so their agreement doesn't bound the error. A typical value is also unsure by about 0.2 eV (11 to 27%), from the choice of bonds. In films with a metal, a harder search moved values by up to 0.4 eV (about half their size), and a large molecule's typical ones by far more."], "members": [{"member": "H₂", "note": "M and X stay bonded.", "r²SCAN+rVV10": 0.43, "r²SCAN": 0.53, "rev-vdW-DF2": 0.39, "PBE0-D3(BJ)": 0.35}, {"member": "NH₃", "note": "M and X stay bonded.", "r²SCAN+rVV10": -0.03, "r²SCAN": 0.26, "rev-vdW-DF2": 0.0, "PBE0-D3(BJ)": 0.04}, {"member": "H₂O", "note": "M and X stay bonded.", "r²SCAN+rVV10": -0.15, "r²SCAN": 0.09, "rev-vdW-DF2": -0.08, "PBE0-D3(BJ)": 0.0}, {"member": "HF", "note": "M and X stay bonded.", "r²SCAN+rVV10": -0.48, "r²SCAN": -0.32, "rev-vdW-DF2": -0.32, "PBE0-D3(BJ)": -0.34}, {"member": "HCl", "note": "M and X stay bonded.", "r²SCAN+rVV10": 0.47, "r²SCAN": 0.77, "rev-vdW-DF2": 0.5, "PBE0-D3(BJ)": 0.49}], "agreement": {"margin": 0.1, "all methods": {"on_each_member's_sign": {"agree": 3, "disagree": 0, "too_close_to_tell": 2}, "on_each_pair's_order": {"agree": 8, "disagree": 0, "too_close_to_tell": 2}}, "r²SCAN against r²SCAN+rVV10": {"on_each_member's_sign": {"agree": 3, "disagree": 0, "too_close_to_tell": 2}, "on_each_pair's_order": {"agree": 9, "disagree": 0, "too_close_to_tell": 1}, "mean_difference": 0.218, "mean_absolute_difference_as_percent_of_the_mean_size": 69.9, "mean_absolute_difference_in_changes_between_members_as_percent_of_their_mean_size": 21.4}, "rev-vdW-DF2 against r²SCAN+rVV10": {"on_each_member's_sign": {"agree": 3, "disagree": 0, "too_close_to_tell": 2}, "on_each_pair's_order": {"agree": 8, "disagree": 0, "too_close_to_tell": 2}, "mean_difference": 0.05, "mean_absolute_difference_as_percent_of_the_mean_size": 21.2, "mean_absolute_difference_in_changes_between_members_as_percent_of_their_mean_size": 17.7}, "PBE0-D3(BJ) against r²SCAN+rVV10": {"on_each_member's_sign": {"agree": 3, "disagree": 0, "too_close_to_tell": 2}, "on_each_pair's_order": {"agree": 8, "disagree": 0, "too_close_to_tell": 2}, "mean_difference": 0.06, "mean_absolute_difference_as_percent_of_the_mean_size": 29.5, "mean_absolute_difference_in_changes_between_members_as_percent_of_their_mean_size": 23.4}}}, {"quantity": "a typical top over the free gas, in eV", "methods_and_checks": ["Plane-wave PAW DFT in VASP 6.6.1, at Γ, in periodic amorphous cells with no surface, which a learned potential quenched or annealed and DFT relaxed. The learned potential PET-MAD searched the bonds, and r²SCAN+rVV10 repeated a few. The other methods are single points at its structures. A molecule H–Y splits across a bond M–X, to give M–Y and X–H. It reacts, with no second one to help it, and energies have no zero-point term. A top is a path's highest saddle, and its barrier counts from the lowest minimum found before it, inside the film. A lowest value is among the few bonds that DFT repeated, and a typical one is a mean over about three near the potential's median. Energies over the free gas include the strain of making room in a cell of fixed volume, which a surface would spare, and which can outweigh the bonds' own energies in a dense film or for a large molecule. At a metal, Y usually ends among several cations, of which M is only one and needn't be the nearest, so a film's different bonds can give much the same products. In a silicate X may have no second Si, so that the reaction there cuts no bridge between two Si. These reactions missed our thin check against measurements: the lowest energies of reaction were about 1.1 eV (530%) too low, the measured ones lay between our lowest and typical ones, and one of three orders was wrong. In small molecules all four functionals put such tops about 0.2 eV (15%) under CCSD(T)'s, so their agreement doesn't bound the error. A typical value is also unsure by about 0.2 eV (11 to 27%), from the choice of bonds. In films with a metal, a harder search moved values by up to 0.4 eV (about half their size), and a large molecule's typical ones by far more."], "members": [{"member": "H₂", "note": "It's over 3 bonds. M and X stay bonded at 3 of them.", "r²SCAN+rVV10": 2.11, "r²SCAN": 2.21, "rev-vdW-DF2": 2.06, "PBE0-D3(BJ)": 2.08}, {"member": "NH₃", "note": "It's over 3 bonds. M and X stay bonded at 3 of them. A doubt at one of them: The path's stretches weren't all joined by saddles' own descents, so it may have a further hump.", "r²SCAN+rVV10": 1.4, "r²SCAN": 1.65, "rev-vdW-DF2": 1.27, "PBE0-D3(BJ)": 1.45}, {"member": "H₂O", "note": "It's over 3 bonds. M and X stay bonded at 3 of them.", "r²SCAN+rVV10": 0.85, "r²SCAN": 1.07, "rev-vdW-DF2": 0.85, "PBE0-D3(BJ)": 1.0}, {"member": "HF", "note": "It's over 3 bonds. M and X stay bonded at 3 of them. A doubt at one of them: The path's own end is only 0.17 eV under its top, so the way on to the products' lowest form may pass higher.", "r²SCAN+rVV10": 0.43, "r²SCAN": 0.59, "rev-vdW-DF2": 0.5, "PBE0-D3(BJ)": 0.62}, {"member": "HCl", "note": "It's over 3 bonds. M and X stay bonded at 3 of them. A doubt at one of them: The path's own end is only 0.09 eV under its top, so the way on to the products' lowest form may pass higher. A doubt at one of them: The path's stretches weren't all joined by saddles' own descents, so it may have a further hump. A doubt at one of them: The path's stretches weren't all joined by saddles' own descents, so it may have a further hump.", "r²SCAN+rVV10": 0.99, "r²SCAN": 1.28, "rev-vdW-DF2": 1.01, "PBE0-D3(BJ)": 1.03}], "agreement": {"margin": 0.1, "all methods": {"on_each_member's_sign": {"agree": 5, "disagree": 0}, "on_each_pair's_order": {"agree": 9, "disagree": 0, "too_close_to_tell": 1}}, "r²SCAN against r²SCAN+rVV10": {"on_each_member's_sign": {"agree": 5, "disagree": 0}, "on_each_pair's_order": {"agree": 10, "disagree": 0}, "mean_difference": 0.204, "mean_absolute_difference_as_percent_of_the_mean_size": 17.6, "mean_absolute_difference_in_changes_between_members_as_percent_of_their_mean_size": 12.0}, "rev-vdW-DF2 against r²SCAN+rVV10": {"on_each_member's_sign": {"agree": 5, "disagree": 0}, "on_each_pair's_order": {"agree": 10, "disagree": 0}, "mean_difference": -0.018, "mean_absolute_difference_as_percent_of_the_mean_size": 4.7, "mean_absolute_difference_in_changes_between_members_as_percent_of_their_mean_size": 12.0}, "PBE0-D3(BJ) against r²SCAN+rVV10": {"on_each_member's_sign": {"agree": 5, "disagree": 0}, "on_each_pair's_order": {"agree": 9, "disagree": 0, "too_close_to_tell": 1}, "mean_difference": 0.08, "mean_absolute_difference_as_percent_of_the_mean_size": 8.0, "mean_absolute_difference_in_changes_between_members_as_percent_of_their_mean_size": 14.1}}}, {"quantity": "a typical barrier, in eV", "methods_and_checks": ["Plane-wave PAW DFT in VASP 6.6.1, at Γ, in periodic amorphous cells with no surface, which a learned potential quenched or annealed and DFT relaxed. The learned potential PET-MAD searched the bonds, and r²SCAN+rVV10 repeated a few. The other methods are single points at its structures. A molecule H–Y splits across a bond M–X, to give M–Y and X–H. It reacts, with no second one to help it, and energies have no zero-point term. A top is a path's highest saddle, and its barrier counts from the lowest minimum found before it, inside the film. A lowest value is among the few bonds that DFT repeated, and a typical one is a mean over about three near the potential's median. Energies over the free gas include the strain of making room in a cell of fixed volume, which a surface would spare, and which can outweigh the bonds' own energies in a dense film or for a large molecule. At a metal, Y usually ends among several cations, of which M is only one and needn't be the nearest, so a film's different bonds can give much the same products. In a silicate X may have no second Si, so that the reaction there cuts no bridge between two Si. These reactions missed our thin check against measurements: the lowest energies of reaction were about 1.1 eV (530%) too low, the measured ones lay between our lowest and typical ones, and one of three orders was wrong. In small molecules all four functionals put such tops about 0.2 eV (15%) under CCSD(T)'s, so their agreement doesn't bound the error. A typical value is also unsure by about 0.2 eV (11 to 27%), from the choice of bonds. In films with a metal, a harder search moved values by up to 0.4 eV (about half their size), and a large molecule's typical ones by far more."], "members": [{"member": "H₂", "note": "It's over 3 bonds. M and X stay bonded at 3 of them.", "r²SCAN+rVV10": 2.2, "r²SCAN": 2.21, "rev-vdW-DF2": 2.13, "PBE0-D3(BJ)": 2.2}, {"member": "NH₃", "note": "It's over 3 bonds. M and X stay bonded at 3 of them. A doubt at one of them: The path's stretches weren't all joined by saddles' own descents, so it may have a further hump.", "r²SCAN+rVV10": 1.79, "r²SCAN": 1.79, "rev-vdW-DF2": 1.54, "PBE0-D3(BJ)": 1.76}, {"member": "H₂O", "note": "It's over 3 bonds. M and X stay bonded at 3 of them.", "r²SCAN+rVV10": 1.35, "r²SCAN": 1.36, "rev-vdW-DF2": 1.22, "PBE0-D3(BJ)": 1.4}, {"member": "HF", "note": "It's over 3 bonds. M and X stay bonded at 3 of them. A doubt at one of them: The path's own end is only 0.17 eV under its top, so the way on to the products' lowest form may pass higher.", "r²SCAN+rVV10": 1.18, "r²SCAN": 1.19, "rev-vdW-DF2": 1.1, "PBE0-D3(BJ)": 1.25}, {"member": "HCl", "note": "It's over 3 bonds. M and X stay bonded at 3 of them. A doubt at one of them: The path's own end is only 0.09 eV under its top, so the way on to the products' lowest form may pass higher. A doubt at one of them: The path's stretches weren't all joined by saddles' own descents, so it may have a further hump. A doubt at one of them: The path's stretches weren't all joined by saddles' own descents, so it may have a further hump.", "r²SCAN+rVV10": 1.12, "r²SCAN": 1.11, "rev-vdW-DF2": 1.02, "PBE0-D3(BJ)": 1.08}], "agreement": {"margin": 0.1, "all methods": {"on_each_member's_sign": {"agree": 5, "disagree": 0}, "on_each_pair's_order": {"agree": 9, "disagree": 0, "too_close_to_tell": 1}}, "r²SCAN against r²SCAN+rVV10": {"on_each_member's_sign": {"agree": 5, "disagree": 0}, "on_each_pair's_order": {"agree": 9, "disagree": 0, "too_close_to_tell": 1}, "mean_difference": 0.004, "mean_absolute_difference_as_percent_of_the_mean_size": 0.5, "mean_absolute_difference_in_changes_between_members_as_percent_of_their_mean_size": 1.8}, "rev-vdW-DF2 against r²SCAN+rVV10": {"on_each_member's_sign": {"agree": 5, "disagree": 0}, "on_each_pair's_order": {"agree": 9, "disagree": 0, "too_close_to_tell": 1}, "mean_difference": -0.126, "mean_absolute_difference_as_percent_of_the_mean_size": 8.2, "mean_absolute_difference_in_changes_between_members_as_percent_of_their_mean_size": 14.8}, "PBE0-D3(BJ) against r²SCAN+rVV10": {"on_each_member's_sign": {"agree": 5, "disagree": 0}, "on_each_pair's_order": {"agree": 9, "disagree": 0, "too_close_to_tell": 1}, "mean_difference": 0.01, "mean_absolute_difference_as_percent_of_the_mean_size": 2.5, "mean_absolute_difference_in_changes_between_members_as_percent_of_their_mean_size": 10.8}}}, {"quantity": "a typical energy of reaction, in eV", "methods_and_checks": ["Plane-wave PAW DFT in VASP 6.6.1, at Γ, in periodic amorphous cells with no surface, which a learned potential quenched or annealed and DFT relaxed. The learned potential PET-MAD searched the bonds, and r²SCAN+rVV10 repeated a few. The other methods are single points at its structures. A molecule H–Y splits across a bond M–X, to give M–Y and X–H. It reacts, with no second one to help it, and energies have no zero-point term. A top is a path's highest saddle, and its barrier counts from the lowest minimum found before it, inside the film. A lowest value is among the few bonds that DFT repeated, and a typical one is a mean over about three near the potential's median. Energies over the free gas include the strain of making room in a cell of fixed volume, which a surface would spare, and which can outweigh the bonds' own energies in a dense film or for a large molecule. At a metal, Y usually ends among several cations, of which M is only one and needn't be the nearest, so a film's different bonds can give much the same products. In a silicate X may have no second Si, so that the reaction there cuts no bridge between two Si. These reactions missed our thin check against measurements: the lowest energies of reaction were about 1.1 eV (530%) too low, the measured ones lay between our lowest and typical ones, and one of three orders was wrong. In small molecules all four functionals put such tops about 0.2 eV (15%) under CCSD(T)'s, so their agreement doesn't bound the error. A typical value is also unsure by about 0.2 eV (11 to 27%), from the choice of bonds. In films with a metal, a harder search moved values by up to 0.4 eV (about half their size), and a large molecule's typical ones by far more."], "members": [{"member": "H₂", "note": "It's over 3 bonds. M and X stay bonded at 3 of them.", "r²SCAN+rVV10": 0.55, "r²SCAN": 0.65, "rev-vdW-DF2": 0.53, "PBE0-D3(BJ)": 0.46}, {"member": "NH₃", "note": "It's over 3 bonds. M and X stay bonded at 3 of them.", "r²SCAN+rVV10": 0.56, "r²SCAN": 0.8, "rev-vdW-DF2": 0.56, "PBE0-D3(BJ)": 0.56}, {"member": "H₂O", "note": "It's over 3 bonds. M and X stay bonded at 3 of them.", "r²SCAN+rVV10": 0.13, "r²SCAN": 0.35, "rev-vdW-DF2": 0.17, "PBE0-D3(BJ)": 0.25}, {"member": "HF", "note": "It's over 3 bonds. M and X stay bonded at 3 of them.", "r²SCAN+rVV10": -0.04, "r²SCAN": 0.12, "rev-vdW-DF2": 0.09, "PBE0-D3(BJ)": 0.1}, {"member": "HCl", "note": "It's over 3 bonds. M and X stay bonded at 3 of them.", "r²SCAN+rVV10": 0.81, "r²SCAN": 1.11, "rev-vdW-DF2": 0.82, "PBE0-D3(BJ)": 0.86}], "agreement": {"margin": 0.1, "all methods": {"on_each_member's_sign": {"agree": 4, "disagree": 0, "too_close_to_tell": 1}, "on_each_pair's_order": {"agree": 8, "disagree": 0, "too_close_to_tell": 2}}, "r²SCAN against r²SCAN+rVV10": {"on_each_member's_sign": {"agree": 4, "disagree": 0, "too_close_to_tell": 1}, "on_each_pair's_order": {"agree": 9, "disagree": 0, "too_close_to_tell": 1}, "mean_difference": 0.204, "mean_absolute_difference_as_percent_of_the_mean_size": 48.8, "mean_absolute_difference_in_changes_between_members_as_percent_of_their_mean_size": 22.5}, "rev-vdW-DF2 against r²SCAN+rVV10": {"on_each_member's_sign": {"agree": 4, "disagree": 0, "too_close_to_tell": 1}, "on_each_pair's_order": {"agree": 8, "disagree": 0, "too_close_to_tell": 2}, "mean_difference": 0.032, "mean_absolute_difference_as_percent_of_the_mean_size": 9.6, "mean_absolute_difference_in_changes_between_members_as_percent_of_their_mean_size": 16.0}, "PBE0-D3(BJ) against r²SCAN+rVV10": {"on_each_member's_sign": {"agree": 4, "disagree": 0, "too_close_to_tell": 1}, "on_each_pair's_order": {"agree": 9, "disagree": 0, "too_close_to_tell": 1}, "mean_difference": 0.044, "mean_absolute_difference_as_percent_of_the_mean_size": 19.1, "mean_absolute_difference_in_changes_between_members_as_percent_of_their_mean_size": 27.2}}}]}